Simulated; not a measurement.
{"formula": "Zn3P2", "space_group": "P4_2/nmc", "property": "sound speeds, the Debye temperature, and rough estimates of the thermal conductivity", "method": {"name": "Christoffel's equation for sound, starting from the crystal as relaxed in r²SCAN", "program": "dft", "run_in": "r²SCAN", "by_quantity": ["Debye temperature, longitudinal speed of sound, transverse speed of sound: r²SCAN, from the elastic constants"], "in_general": "The elastic constants, from strained cells in the ground state's own method, give the speeds and the Debye temperature. Cahill's model gives the conductivity of a glass, and Slack's formula a rough one for the crystal, with no scattering calculated and the anharmonicity guessed from Poisson's ratio. In our test on 51 measured crystals, with r²SCAN's elastic constants, Slack's was typically off by a factor of 2.6, either way. The ground state's own program gives the stresses. Our own scripts fit the elastic constants to them, and apply the published formulas."}, "structure": {"origin_choice": 2, "cell": {"a": 8.03, "c": 11.336}, "sites": [["Zn", "8g", 0.25, 0.0335, 0.1354], ["Zn", "8g", 0.25, 0.5029, 0.3972], ["Zn", "8g", 0.25, 0.5336, 0.8568], ["P", "4c", 0.75, 0.25, 0.0029], ["P", "4d", 0.25, 0.25, 0.4957], ["P", "8f", 0.0038, 0.9962, 0.25]], "relaxed_in": "r²SCAN", "starting_structure": "a measured one from the Crystallography Open Database"}, "values": {"longitudinal_sound_speed_of_a_polycrystal_in_km/s": 5.19, "shear_sound_speed_of_a_polycrystal_in_km/s": 2.9, "Debye_mean_of_the_sound_speeds_in_km/s": 3.21, "highest_sound_speed_in_any_direction_in_km/s": 5.43, "lowest_sound_speed_in_any_direction_in_km/s": 2.53, "acoustic_impedance_of_a_polycrystal_in_MRayl": 24.3, "Debye_temperature_from_the_elastic_constants_in_K": 363, "least_lattice_thermal_conductivity_at_300_K_by_Cahill's_model_in_W/(m_K)": 0.8, "lattice_thermal_conductivity_at_300_K_by_Slack's_formula_in_W/(m_K)": 2.2}, "notes_on_the_results": {"notes": ["Sound, from the elastic constants by the DFT code's r²SCAN: in a polycrystal 5.19 km/s lengthwise and 2.90 in shear, from a bulk modulus of 73.6 GPa, a shear modulus of 39.4 GPa and a density of 4.69 g/cm³. Its acoustic impedance is 24.3 MRayl.", "The three waves' speeds in km/s are 5.42, 3.07 and 2.53 along a; 4.89, 3.07 and 3.07 along c. Over all directions they range from 2.53 to 5.43.", "Debye temperature: 363 K, from a mean speed of 3.21 km/s, which is over the single crystal's directions and weights the slowest waves most.", "Cahill's model gives 0.80 W/(m K) at 300 K for the conductivity that its lattice would have as a glass, which is roughly the least that it could have.", "Slack's formula gives 2.2 W/(m K) at 300 K, for 40 atoms in the primitive cell and a Grüneisen parameter of 1.62, which is only guessed from Poisson's ratio, 0.27. No scattering of phonons was calculated."]}, "run_times": {"this_calculation": ["r²SCAN relaxation in a fixed cell for the elastic constants, 5 runs (40 atoms, 72 k-points): from 44 s (2 steps) to 2.7 min (6 steps) on 16 vCPUs (AMD EPYC), summing to 9.5 min.", "r²SCAN single point for the elastic constants (40 atoms, 72 k-points): 22 s on 16 vCPUs (AMD EPYC).", "Together these used 2.6 vCPU-hours."]}}